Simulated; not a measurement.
{"formula": "Cu3WTe4", "space_group": "P-43m", "property": "electric field gradients and quadrupole couplings", "method": {"name": "r²SCAN+rVV10", "program": "dft", "known_error": "In our tests on 74 crystals, none a known magnet or with a U, 83 quadrupole couplings lay typically 10% from the measured ones, but small ones can be far off, and in four salts with nearly degenerate d orbitals Fe's Mössbauer splittings were mostly 1.6 to 3 times too large."}, "notes": ["The gradients are for atoms at rest. Vzz is the tensor's principal value of largest size. A coupling is the size of eQVzz/h, for the isotope's tabulated quadrupole moment Q (Stone, IAEA, INDC(NDS)-0833, 2021).", "Spin–orbit coupling is left out, which can move the gradients at and beside W and Te. In our tests it moved some heavy elements' by next to nothing, and Bi's in Bi₂Se₃ by over half.", "The gradients are those of the magnetic state, whose order, uneven filling of the orbitals or slight distortion can give a site a gradient or an asymmetry that the structure's symmetry forbids. Where it makes a site's atoms differ, the largest is given. An NQR line leaves out the hyperfine field of that order, which would split it.", "The remaining notes are on the crystal's structure and ground state.", "The magnetic orders were compared without spin–orbit coupling, which is strong on W, and can change which is lowest.", "r²SCAN+rVV10 can give a metal moments that are too large, or that the real one lacks, and can choose the wrong order."], "caution": "Some of these results are doubtful; see the notes after them.", "values": {"sites": {"Cu": {"Vzz_1e21_V_per_m2": -2.21, "asymmetry": 0.0, "Vzz_axis": "along ⟨100⟩", "isotope": "63Cu", "quadrupole_coupling_size_MHz": 11.8, "highest_NQR_line_MHz": 5.88}, "W": {"Vzz_1e21_V_per_m2": 0.0}, "Te": {"Vzz_1e21_V_per_m2": -3.04, "asymmetry": 0.0}}}, "structure": {"cell": {"a": 5.826}, "sites": [["Cu", "3c", 0, 0.5, 0.5], ["W", "1b", 0.5, 0.5, 0.5], ["Te", "4e", 0.2391, 0.2391, 0.2391]], "relaxed_in": "r²SCAN+rVV10", "starting_structure": "a guess, made by putting other elements into another crystal's structure, and relaxing or resizing it with learned potentials"}, "ground_state": {"method": "r²SCAN+rVV10", "program": "dft", "energy_above_hull_meV_per_atom": 77, "magnetic_order": "ferromagnetic"}, "notes_on_the_results": {"notes": ["Among the atoms of Cu, Vzz lies along 3 different directions.", "By Löwdin's projections, Cu's d orbitals hold 9.76 electrons, and dxy + dx²−y² − (dxz + dyz)/2 − dz² is +0.02, with z along the axis of Vzz. These counts move charge from anions to cations, so they compare only between sites with like neighbours, and to about 0.03 electron. A positive imbalance makes Vzz more positive, but uneven p orbitals, which aren't counted, often outweigh it.", "At Te, a coarser mesh of k-points may change the gradient by up to a quarter, or by 0.04 × 10²¹ V/m² where it is small."]}, "run_times": {"this_property": ["r²SCAN+rVV10 single point with electric field gradients, 2 runs (8 atoms, spin-polarised): 39 s (11×11×11 k-mesh) and 67 s (2,048 k-points) on 16 vCPUs (AMD EPYC).", "r²SCAN+rVV10 single point (8 atoms, 432 k-points, spin-polarised): 69 s on 4 vCPUs (AMD EPYC).", "Together these used 33 vCPU-minutes."]}}